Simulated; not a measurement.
{"formula": "C5H7I3N2", "space_group": "P-1", "property": "relaxed structure and formation energy", "method": {"name": "r²SCAN+rVV10", "program": "dft", "known_error": "On molecular and organic crystals with hydrogen in our tests, none with a Hubbard U, it put 14 formation energies 0.1 eV per atom below their measured enthalpies, and made volumes 5% too small, on average. Its competing phases and elements may have used any of our builds. Put on one zero, their energies agreed within 0.13 meV per atom in nine of ten, but about one magnetic run in fifty ended in another state."}, "notes": ["The values with spin–orbit coupling rest on a further run, with no atom moved. All the others leave it out.", "The hull is built from a list of measured and predicted phases of these elements, in the same method. Most of those were relaxed by a learned potential and then loosely by DFT, which in a few left the potential's cell as it was.", "The formation energy leaves out zero-point energy, which matters with so much hydrogen, and in our tests those of compounds rich in N–H bonds lay 0.06 to 0.19 eV per atom below their measured enthalpies.", "The cohesive energy is relative to free atoms, and not to free molecules.", "An organic compound can lie far above the hull and still keep, since its bonds change only over high barriers.", "The groups are judged by their atoms' distances, and leave out bonds to metals.", "A label such as C1 counts that element's sites, in the structure's order.", "The formation energy is relative to graphite, H₂ molecules, N₂ molecules and solid I₂.", "Our list of phases has no other structure of this formula, so none was compared.", "With spin–orbit coupling a gap in r²SCAN+rVV10 is usually too narrow, so it needn't be nearer the real one than the gap without."], "caution": "Some of these results are doubtful; see the notes after them.", "values": {"formation_energy_eV_per_atom": -0.145, "energy_above_hull_meV_per_atom": 168, "cohesive_energy_eV_per_atom": 4.19, "band_gap_eV": 1.75, "gap_is_direct": false, "least_direct_gap_eV": 1.98, "density_g_per_cm3": 2.96, "volume_Å3_per_atom": 15.72, "magnetic_order": "none", "formation_energy_with_spin_orbit_eV_per_atom": -0.142, "band_gap_with_spin_orbit_eV": 1.64, "least_direct_gap_with_spin_orbit_eV": 1.8, "covalent_groups_of_non_metals_per_formula_unit": {"C5H7N2": 1, "I3": 1}, "dimensions_of_bonding": 0, "is_polar": false, "nearest_neighbours_Å": {"H–N": 1.01, "C–H": 1.08, "C–N": 1.33, "H–I": 2.69, "I–I": 2.93}, "neighbours": {"C1, C4 and C5": "1 H at 1.08 Å and 2 C at 1.36 to 1.41 Å (C–C–C 118 to 121°)", "C2": "1 H at 1.08 Å, 1 N at 1.36 Å and 1 C at 1.36 Å (N–C–C 120°)", "C3": "2 N at 1.33 and 1.36 Å and 1 C at 1.41 Å", "H1, H2, H4 and H6": "1 C at 1.08 Å", "H3 and H7": "1 N at 1.01 to 1.02 Å, facing 1 I at 2.80 to 2.81 Å (N–H···I 145 to 148°)", "H5": "1 N at 1.01 Å, facing 1 I at 2.69 Å (N–H···I 168°)", "N1": "1 H at 1.02 Å and 2 C at 1.36 Å (C–N–C 123°)", "N2": "2 H at 1.01 Å (118° apart) and 1 C at 1.33 Å", "I1": "1 H at 2.69 Å (bonded to another atom) and 1 I at 2.93 Å", "I2": "2 I at 2.93 and 2.96 Å (176° apart)", "I3": "2 H at 2.80 and 2.81 Å (bonded to other atoms) and 1 I at 2.96 Å"}, "lowest_mixture_of_other_formulas": [{"formula": "NH4I", "space_group": "P4/nmm", "share_of_atoms": 0.397, "formation_energy_eV_per_atom": -0.499, "structure_is_from": "the Materials Project"}, {"formula": "NH4I3", "space_group": "Pnma", "share_of_atoms": 0.294, "formation_energy_eV_per_atom": -0.387, "structure_is_from": "the Materials Project"}, {"formula": "C", "share_of_atoms": 0.294}, {"formula": "N2", "space_group": "P4_2/mnm", "share_of_atoms": 0.015, "formation_energy_eV_per_atom": -0.047, "structure_is_from": "the Materials Project"}], "energy_above_that_mixture_meV_per_atom": 168}, "measured": ["The calculation began from the structure of COD 2238183 (doi:10.1107/S1600536813015389).", "Measured: volume 15.87 Å³/atom (100 K, diffraction)."], "structure": {"cell": {"a": 8.074, "b": 8.908, "c": 9.164, "alpha": 118.05, "beta": 91.47, "gamma": 109.59}, "sites": [["C", "2i", 0.0356, 0.1025, 0.3234], ["C", "2i", 0.0488, 0.815, 0.0272], ["C", "2i", 0.1016, 0.0758, 0.7477], ["C", "2i", 0.1751, 0.1315, 0.2444], ["C", "2i", 0.1844, 0.9856, 0.0945], ["H", "2i", 0.0278, 0.2135, 0.4399], ["H", "2i", 0.0414, 0.6936, 0.9118], ["H", "2i", 0.1876, 0.3417, 0.9477], ["H", "2i", 0.2796, 0.2693, 0.2993], ["H", "2i", 0.2552, 0.0145, 0.5732], ["H", "2i", 0.2952, 1.0059, 0.0326], ["H", "2i", 0.3372, 0.246, 0.7324], ["N", "2i", 0.0901, 0.2115, 0.8954], ["N", "2i", 0.2399, 0.1169, 0.6778], ["I", "2i", 0.2481, 0.6966, 0.3137], ["I", "2i", 0.3141, 0.6576, 0.6071], ["I", "2i", 0.4103, 0.6265, 0.9021]], "relaxed_in": "r²SCAN+rVV10", "before_relaxation": {"source": "a measured one from the Crystallography Open Database", "space_group": "P-1", "cell": {"a": 8.045, "b": 8.997, "c": 9.146, "alpha": 117.8, "beta": 90.94, "gamma": 109.64}, "sites": [["C", "2i", 0.0316, 0.0977, 0.3221], ["C", "2i", 0.0493, 0.8151, 0.031], ["C", "2i", 0.1093, 0.0764, 0.7505], ["C", "2i", 0.1744, 0.1248, 0.2472], ["C", "2i", 0.1862, 0.9812, 0.0996], ["H", "2i", 0.02, 0.191, 0.415], ["H", "2i", 0.047, 0.712, 0.935], ["H", "2i", 0.175, 0.314, 0.939], ["H", "2i", 0.263, 0.249, 0.299], ["H", "2i", 0.264, 0.032, 0.593], ["H", "2i", 0.283, 0.99, 0.049], ["H", "2i", 0.338, 0.218, 0.726], ["N", "2i", 0.0944, 0.2101, 0.8953], ["N", "2i", 0.2531, 0.1135, 0.6847], ["I", "2i", 0.2385, 0.6902, 0.3106], ["I", "2i", 0.3099, 0.647, 0.5969], ["I", "2i", 0.4092, 0.615, 0.8885]]}}, "notes_on_the_results": {"notes": ["DFT reaches this structure both by itself and after a learned potential has taken the relaxation's first steps. No distortion of lower symmetry was looked for, except any that an order of spins or orbitals brings, so the crystal may be unstable against one.", "The strongest bonds, judged by their lengths, form separate C₅H₇N₂ and I₃ groups, and the shortest contact between those is H–I at 2.69 Å. Between atoms other than H it is C–C at 3.34 Å.", "No moments survive from a start with parallel spins.", "The band gap is indirect, from Γ to the zone-boundary point k = (0, 0.5, −0.5). The least direct gap lies at a point near k = (0, 0.43, −0.42). Here k is in the reciprocal axes of the conventional cell.", "In our tests on crystals of molecules, so narrow a gap in r²SCAN+rVV10 was typically 25 to 40% narrower than HSE06's, which may itself be too narrow."]}, "run_times": {"relaxation_and_ground_state": ["The learned potential PET-MAD, first guess at the structure, which DFT may not use (34 atoms): 18 s on 4 vCPUs (AMD EPYC).", "r²SCAN+rVV10 single point, 3 runs (34 atoms): from 6 s (12 k-points) to 19 s (3×3×3 k-mesh, spin-polarised) on 16 vCPUs (AMD EPYC), summing to 38 s.", "r²SCAN+rVV10 relaxation, 3 runs (34 atoms): from 18 s (12 k-points, 10 steps) to 36 s (3×3×3 k-mesh, 12 steps) on 16 vCPUs (AMD EPYC), summing to 74 s.", "r²SCAN+rVV10 single point with band energies, 2 runs (34 atoms, 3×3×3 k-mesh): 22 s (bands at 97 k-points) and 54 s (bands at 106 k-points) on 16 vCPUs.", "r²SCAN+rVV10+SOC single point with band energies, 2 runs (34 atoms, 12 k-points): 19 s (bands at 14 k-points) and 23 s (with a search for the band edges over many further k-points) on 16 vCPUs (AMD EPYC).", "Together these used 63 vCPU-minutes."]}}